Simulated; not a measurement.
{"formula": "Tl3Ce3SnS8", "space_group": "R-3m", "property": "relaxed structure and formation energy", "method": {"name": "r²SCAN+rVV10", "program": "our DFT code", "known_error": "On compounds with a large volume per atom in our tests, it missed measured formation enthalpies by 0.06 eV per atom and volumes by 1.7% on average. Its competing phases and elements may have used any of our builds. Put on one zero, their energies agreed within 0.13 meV per atom in nine of ten, but about one magnetic run in fifty ended in another state."}, "notes": ["A learned potential took the relaxation's first steps, and DFT finished it. No distortion of lower symmetry was looked for, except any that an order of spins or orbitals brings, so the crystal may be unstable against one.", "The values with spin–orbit coupling rest on a further run, with no atom moved and the spins started along c. All the others leave it out. In our tests on six compounds, our DFT code and VASP differed by 0.01 eV per atom on average in the coupling's effect on the formation energy.", "The hull is built from a list of measured and predicted phases of these elements, in the same method. Most of those were relaxed by a learned potential and then loosely by DFT, which in a few left the potential's cell as it was.", "Without spin–orbit coupling, which lowers free atoms of Tl, Pb, Bi and Po, the cohesive energy is too high.", "The states at the Fermi level are averaged over about 0.1 eV.", "A label such as S1 counts that element's sites, in the structure's order.", "The formation energy is relative to hcp Tl, fcc Ce, grey Sn and orthorhombic S₈.", "Our list of phases has no other structure of this formula, so none was compared.", "r²SCAN leaves the 4f electron of trivalent Ce at the Fermi level, which can make an insulator a metal. A partly filled 4f shell has several states in r²SCAN, and a calculation can end in one that is up to 0.1 eV per atom above the lowest.", "r²SCAN+rVV10 can give a metal moments that are too large, or that the real one lacks, and can choose the wrong order.", "The moment on Ce is the spin alone, without the orbital moment, which opposes the spin and is usually larger."], "caution": "Some of these results are doubtful; see the notes after them.", "structure": {"cell": {"a": 8.179, "c": 22.39}, "sites": [["Tl", "9d", 0.5, 0, 0.5], ["Ce", "9e", 0.5, 0, 0], ["Sn", "3a", 0, 0, 0], ["S", "6c", 0, 0, 0.2647], ["S", "18h", 0.1771, 0.8229, 0.6016]], "relaxed_in": "r²SCAN+rVV10", "before_relaxation": {"source": "a calculated one from the Alexandria database", "space_group": "R-3m", "cell": {"a": 8.319, "c": 22.071}, "sites": [["Tl", "9d", 0.5, 0, 0.5], ["Ce", "9e", 0.5, 0, 0], ["Sn", "3a", 0, 0, 0], ["S", "6c", 0, 0, 0.2659], ["S", "18h", 0.1616, 0.8384, 0.6021]]}}, "values": {"formation_energy_eV_per_atom": -1.401, "energy_above_hull_meV_per_atom": 65, "cohesive_energy_eV_per_atom": 4.61, "band_gap_eV": 0.0, "states_at_fermi_level_per_eV_per_atom": 0.78, "unenhanced_sommerfeld_coefficient_mJ_per_K2_per_mol_of_atoms": 1.84, "density_g_per_cm3": 5.41, "volume_Å3_per_atom": 28.83, "magnetic_order": "ferrimagnetic", "kind_of_order_is_decided_in_this_method": false, "net_moment_μB_per_formula_unit": 0.88, "formation_energy_with_spin_orbit_eV_per_atom": -1.367, "band_gap_with_spin_orbit_eV": 0.0, "dimensions_of_bonding": 3, "is_polar": false, "nearest_neighbours_Å": {"Sn–S": 2.65, "Ce–S": 2.82, "Tl–S": 3.22}, "neighbours": {"Tl": "6 S (2 at 3.22 and 4 at 3.23 Å) [TlS₆ octahedron, angles 73 to 107°]", "Ce": "6 S (2 at 2.82 and 4 at 2.84 Å) [CeS₆ octahedron, angles 80 to 100°]", "Sn": "6 S at 2.65 Å [SnS₆ octahedron]", "S1": "3 Ce at 2.82 Å and 3 Tl at 3.22 Å", "S2": "1 Sn at 2.65 Å, 2 Ce at 2.84 Å and 2 Tl at 3.23 Å"}, "lowest_mixture_of_other_formulas": [{"formula": "Ce3S5", "space_group": "Pnma", "share_of_atoms": 0.474, "formation_energy_eV_per_atom": -2.321, "structure_is_by_analogy": true}, {"formula": "Tl4SnS4", "space_group": "P2_1/c", "share_of_atoms": 0.333, "formation_energy_eV_per_atom": -0.499, "structure_is_from": "the Materials Project"}, {"formula": "Tl2Sn2S3", "space_group": "C2/c", "share_of_atoms": 0.104, "formation_energy_eV_per_atom": -0.486, "structure_is_from": "the Materials Project"}, {"formula": "TlCeS2", "space_group": "R-3m", "share_of_atoms": 0.089, "formation_energy_eV_per_atom": -1.677, "structure_is_by_analogy": true}], "energy_above_that_mixture_meV_per_atom": 65}, "notes_on_the_results": {"notes": ["Through its 6 S, Tl shares edges with 4 Tl, 4 Ce and 2 Sn, and corners with 6 Ce. Through its 6 S, Ce shares edges with 4 Tl, 4 Ce and 2 Sn, and corners with 6 Tl. Through its 6 S, Sn shares edges with 6 Tl and 6 Ce.", "The magnetic order is undecided, since the lowest states are too close to rank with confidence.", "The magnetic order is in doubt, since the runs that ranked the orders may have filled the orbitals differently."]}, "run_times": {"relaxation_and_ground_state": ["The learned potential PET-MAD, first guess at the structure, which DFT may not use (15 atoms): 18 s on 4 vCPUs (AMD EPYC).", "Our DFT code, r²SCAN+rVV10 single point (15 atoms, 3×3×3 k-mesh, spin-polarised): 28 s on 4 vCPUs (Intel Xeon).", "Our DFT code, r²SCAN+rVV10 relaxation, 3 runs (15 atoms, spin-polarised): from 7.0 min (6×6×6 k-mesh, 6 steps) to 8.0 min (6×6×6 k-mesh, 4 steps) on 16 vCPUs (Intel Xeon), summing to 22 min.", "Our DFT code, r²SCAN+rVV10 relaxation, 2 runs (30 atoms, spin-polarised, 5 steps): 57 min (48 k-points) and 59 min (108 k-points) on 32 vCPUs (Intel Xeon).", "Our DFT code, r²SCAN+rVV10 single point (15 atoms, 100 k-points, light settings): 78 s on 4 vCPUs (Intel Xeon).", "Our DFT code, r²SCAN+rVV10 single point, 5 runs (spin-polarised, light settings): from 50 s (15 atoms, 100 k-points) to 24 min (30 atoms, 64 k-points) on 16 vCPUs (Intel Xeon), summing to 33 min.", "Our DFT code, r²SCAN+rVV10 relaxation, with its SCF unconverged, 2 runs (30 atoms, spin-polarised): 14 min (48 k-points) and 20 min (108 k-points) on 16 vCPUs (Intel Xeon).", "Our DFT code, r²SCAN+rVV10 single point with band energies (15 atoms, 6×6×6 k-mesh, bands at 150 k-points, spin-polarised): 6.3 min on 16 vCPUs (Intel Xeon).", "Our DFT code, r²SCAN+rVV10 single point with density of states (15 atoms, 48 k-points, 384-point k-mesh for the density of states, spin-polarised): 2.8 min on 16 vCPUs (Intel Xeon).", "Our DFT code, r²SCAN+rVV10+SOC single point with density of states (15 atoms, 48 k-points, 384-point k-mesh for the density of states): 2.4 min on 16 vCPUs (Intel Xeon).", "Together these used 89 vCPU-hours."]}}